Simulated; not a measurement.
{"formula": "MgZnO2", "space_group": "Pmc2_1", "property": "core-level binding energy in X-ray photoemission", "of": {"line": "Mg 2p3/2"}, "method": {"name": "HSE06 without the valence electrons' spin–orbit coupling, with a core electron taken out of one atom in a supercell of 64 atoms, and the valence electrons relaxed (ΔSCF)", "program": "dft", "known_error": "In our tests without moments, this calculation in HSE06 missed 25 measured lines of B to Ti by 0.45 eV on average, mostly on the low side."}, "notes": ["The hole leaves the supercell charged. The DFT code adds 0.67 eV for its periodic images, with the electrons' permittivity of 3.3 to 3.4 that it gives in r²SCAN.", "Counted from the valence band's top, an energy tells as much of that top as of the atom's charge, and a spectrum that is counted from the Fermi level would lie higher.", "The energies are the calculation's own, with no measured line to set their scale. In the supercell, the DFT code's search for a lower state of the electrons was off. Satellites, vibrations and surfaces are left out.", "The remaining notes are on the crystal's structure and ground state.", "The gap in r²SCAN is typically 20 to 30% too narrow, by our tests."], "structure": {"cell": {"a": 3.265, "b": 5.614, "c": 5.153}, "sites": [["Mg", "2a", 0, 0.1706, 0], ["Zn", "2b", 0.5, 0.3329, 0.5002], ["O", "2a", 0, 0.1638, 0.6163], ["O", "2b", 0.5, 0.3324, 0.1146]], "relaxed_in": "r²SCAN", "starting_structure": "an ordered model of a disordered alloy, made by putting other elements into a structure from the Materials Project or the Crystallography Open Database and relaxing it with the learned potential PET-OMat"}, "values": {"binding_energy_from_the_valence_band_top_eV": 46.73, "counted_from": "the valence band's top"}, "ground_state": {"method": "r²SCAN", "program": "dft", "energy_above_hull_meV_per_atom": 51, "magnetic_order": "none"}, "notes_on_the_results": {"notes": ["The same calculation in plain r²SCAN gives 48.93 eV. Part of that difference is the core's own, and alike in all of the element's crystals."]}, "run_times": {"this_property": ["HSE06 single point (8 atoms, 64 k-points): 12 s on 16 vCPUs (AMD EPYC).", "r²SCAN DFPT permittivity and Born charges with their ground state (8 atoms, 180 k-points, further k-points of its own for the field's response): 11 s on 16 vCPUs (AMD EPYC).", "pydefect, image-charge correction: 2 s on 4 vCPUs (Intel Xeon).", "HSE06 ΔSCF core-level binding energy from a ground state and a spin-polarised core-hole run (64 atoms, 8 k-points): 26 min on 16 vCPUs (AMD EPYC).", "r²SCAN single point (8 atoms, 64 k-points): 7 s on 4 vCPUs (AMD EPYC).", "r²SCAN ΔSCF core-level binding energy from a ground state and a spin-polarised core-hole run (64 atoms, 8 k-points): 65 s on 16 vCPUs (AMD EPYC).", "Together these used 7.3 vCPU-hours."]}}